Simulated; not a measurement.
{"formula": "Ti3Cu2Zn3", "space_group": "Immm", "property": "magnetic moments under pressure", "method": {"name": "r²SCAN, from cells of slightly less and more volume with the shape and atoms relaxed, at 0 K", "program": "dft", "known_error": "In our tests of r²SCAN on three strongly magnetic metals, the net moment's fall with pressure was within 12% of the measured one in two of them, but three times too small in YFe₂, and in 29 crystals whose d ln m/d ln V was 1 or more, another meta-GGA found no magnetic order in half, and typically differed by a factor of two in the rest."}, "notes": ["The remaining notes are on the crystal's structure and ground state.", "r²SCAN can give a metal moments that are too large, or that the real one lacks, and can choose the wrong order."], "values": {"log_moment_slope_with_log_volume": 1.39, "hydrostatic_bulk_modulus_GPa": 124}, "structure": {"cell": {"a": 3.908, "b": 4.016, "c": 14.586}, "sites": [["Ti", "2a", 0, 0, 0], ["Ti", "4j", 0.5, 0, 0.3661], ["Cu", "4i", 0, 0, 0.2471], ["Zn", "2c", 0.5, 0.5, 0], ["Zn", "4j", 0.5, 0, 0.1385]], "relaxed_in": "r²SCAN", "starting_structure": "a calculated one from the Alexandria database"}, "ground_state": {"method": "r²SCAN", "program": "dft", "energy_above_hull_meV_per_atom": 34, "magnetic_order": "antiferromagnetic"}, "notes_on_the_results": {"notes": ["With 2% less and more volume (steps of 0.02 in ln V), and the shape and atoms relaxed, in the same magnetic order, the pressure changes by +2.60 and −2.38 GPa, which is a bulk modulus of 124 GPa. Each 1% of volume changes a by 0.33%, b by 0.36% and c by 0.31%.", "The integral of the spin density's size, which is 0.32 μB per atom, changes by −2.73% when squeezed and by +2.83% when stretched, so d ln m/d ln V is 1.39."]}, "run_times": {"this_property": ["r²SCAN relaxation in a fixed cell, 9 runs (16 atoms, 432 k-points, spin-polarised): from 34 s (1 step) to 61 s (3 steps) on 16 vCPUs (AMD EPYC), summing to 7.0 min."]}}